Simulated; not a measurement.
{"formula": "TiSi2", "space_group": "Fddd", "property": "relaxed structure and ground state", "method": {"name": "MS2", "program": "VASP 6.6.1", "in_general": "The crystal is relaxed with density functional theory in VASP, a plane-wave PAW code, using MS2, a meta-GGA functional, with spin. DFT starts from a learned potential's guess (PET-MAD or PET-OMat) where that lies near the starting structure, and from the starting structure too where the guess goes far. A few collinear magnetic orders are tried wherever a moment survives, and the relaxation keeps the starting symmetry unless such an order lowers it. All this is at 0 K, for perfectly ordered crystals, without zero-point energy, spin–orbit coupling, a Hubbard U or long-range dispersion forces. VASP gives the energies, forces and stresses, and our own optimiser moves the atoms and the cell, with the stress corrected for the finite cutoff. In our tests, runs on one structure settled in states up to 0.17 eV per atom apart, and volumes were up to 8% too small."}, "structure": {"origin_choice": 2, "cell": {"a": 4.78, "b": 8.218, "c": 8.508}, "sites": [["Ti", "8a", 0.125, 0.125, 0.125], ["Si", "16f", 0.125, 0.4618, 0.125]], "relaxed_in": "MS2", "starting_structure": "a measured one from the Crystallography Open Database", "before_relaxation": {"space_group": "Fddd", "origin_choice": 2, "cell": {"a": 4.8, "b": 8.268, "c": 8.552}, "sites": [["Ti", "8a", 0.125, 0.125, 0.125], ["Si", "16f", 0.125, 0.4617, 0.125]]}}, "values": {"volume_Å3_per_atom": 13.93, "density_g_per_cm3": 4.14, "formation_energy_eV_per_atom": -0.445, "band_gap_eV": 0.0, "magnetic_order": "none"}, "measured": ["Measured at an unlisted temperature: a = 4.800 Å, b = 8.268 Å and c = 8.552 Å (Materials Research Society Symposia Proceedings 646 N4.3.1, 2001; COD 1532210). The relaxed volume is 1.5% smaller. In the measured cell, the relaxed fractional coordinates put every atom within 0.01 Å of its measured place."], "notes_on_the_results": {"notes": ["Relaxed TiSi₂: space group Fddd, 6 atoms in the primitive cell, 13.93 Å³ per atom, 4.14 g/cm³", "Neighbours: Ti has 10 Si (4 at 2.54, 4 at 2.74 and 2 at 2.77 Å) and 4 Ti at 3.19 Å. Si has 5 Si (2 at 2.52, 1 at 2.68 and 2 at 2.78 Å) and 5 Ti (2 at 2.54, 2 at 2.74 and 1 at 2.77 Å).", "Formation energy: −0.445 eV per atom, from hcp Ti (space group P6_3/mmc) and Si (space group Fd-3m).", "Magnetism: no moments. No lower state came from starting with parallel spins.", "Band gap (MS2): none, so it is a metal. The density of states at the Fermi level, averaged over about 0.1 eV, is 0.37 per eV per atom."]}, "run_times": {"this_calculation": ["VASP, MS2 single point, 4 runs (6 atoms): from 50 s (288 k-points, light settings) to 2.2 min (9×9×9 k-mesh) on 4 vCPUs (AMD EPYC), summing to 5.8 min.", "The learned potential PET-OMat, finite-difference Hessian to precondition DFT's relaxation, 2 runs (6 atoms): 9 to 10 s each on 4 vCPUs (AMD EPYC).", "VASP, MS2 relaxation (6 atoms, 240 k-points, 3 steps): 2.1 min on 4 vCPUs (AMD EPYC).", "VASP, MS2 relaxation (6 atoms, 9×9×9 k-mesh, 3 steps): 2.2 min on 16 vCPUs (AMD EPYC).", "VASP, MS2 single point with band energies (6 atoms, 8×8×8 k-mesh, bands at 223 k-points): 2.4 min on 16 vCPUs (AMD EPYC).", "Together these used 1.8 vCPU-hours."]}}